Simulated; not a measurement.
{"formula": "KSn2VBr8", "space_group": "P-1", "property": "refractive index and optical absorption", "method": {"name": "r²SCAN+U+rVV10 by independent particles, moved to HSE06's gap, without excitons, local fields, phonons or spin–orbit coupling", "program": "dft", "known_error": "We have no test on magnets, and in our tests on 54 other crystals with direct gaps over 1.2 eV, it missed the refractive index measured below the gap by 3% on average."}, "notes": ["In a magnet one shift for all transitions is crude, and those within an ion's own shell, which colour many such crystals, are missing.", "HSE06 can hold up moments and open a false gap in a compound that is really a metal, as many with one d electron or a mixed valence are.", "The onsets share the error of HSE06's gap. In our tests on 44 magnetic insulators of 3d metals, HSE06 missed the measured gap, mostly an edge of absorption, by 0.7 eV on average, and was usually too wide.", "The remaining notes are on the crystal's structure and ground state.", "In our tests on five chlorides and bromides, the gap in r²SCAN with a U was up to 1.5 eV too narrow.", "r²SCAN+U+rVV10 can choose the wrong magnetic order, or give one to a crystal that really has none."], "caution": "The crystal's structure or ground state is in some doubt; see the notes after the results.", "structure": {"cell": {"a": 6.895, "b": 6.857, "c": 8.537, "alpha": 89.02, "beta": 71.88, "gamma": 97.88}, "sites": [["K", "1a", 0, 0, 0], ["Sn", "2i", 0.3506, 0.4467, 0.2681], ["V", "1b", 0, 0, 0.5], ["Br", "2i", 0.1012, 0.7008, 0.6113], ["Br", "2i", 0.2268, 0.2119, 0.6317], ["Br", "2i", 0.2527, 0.5495, -0.0083], ["Br", "2i", 0.3191, 0.0395, 0.227]], "relaxed_in": "r²SCAN+U+rVV10 (U = 1 eV on V)", "starting_structure": "a calculated one from the Alexandria database"}, "values": {"refractive_index_at_long_wavelengths": 2.09, "electronic_permittivity": 4.39, "refractive_index_at_589_nm": 2.23, "refractive_index_at_589_nm_by_polarisation": {"at 48° from a": 2.15, "at 24° from c": 2.21, "at 32° from b": 2.33}, "birefringence_at_long_wavelengths": 0.094, "birefringence_at_589_nm": 0.179, "abbe_number": null, "onset_of_direct_absorption_at_1_per_μm_eV": 2.28, "onset_above_band_gap_eV": 0.05, "onset_of_direct_absorption_at_10_per_μm_eV": 4.06, "direct_absorption_at_589_nm_per_μm": 0, "efficiency_of_an_ideal_solar_cell_0.5_μm_thick_by_direct_absorption_percent": 15.4}, "ground_state": {"method": "r²SCAN+U+rVV10", "program": "dft", "energy_above_hull_meV_per_atom": 54, "magnetic_order": "antiferromagnetic", "kind_of_order_is_decided_in_this_method": false}, "notes_on_the_results": {"notes": ["Every transition is moved up by 0.92 eV, which makes the least direct gap 2.22 eV, as in HSE06. That is also its band gap.", "The transition across r²SCAN+U+rVV10's least direct gap is forbidden or nearly so: its Kane energy 2|p|²/m is under 0.01 eV. The first transition at that point whose mean Kane energy is 1 eV or more lies 2.30 eV higher.", "Some polarisation reaches 1 per μm at 2.24 eV, and each has done so by 2.87 eV. But they don't all reach it at once until 3.54 eV.", "Up to 9 eV, the mean ε₂, smoothed by 0.1 eV, has peaks of 0.65 at 2.8 eV, 0.95 at 3.5 eV and 8.0 at 6.0 eV.", "The mean index rises by 0.0795 from 656 to 486 nm, for an Abbe number of 15.5, which doesn't count, since the crystal absorbs at or near those wavelengths.", "Sunlight (AM1.5G) offers 10.2 mA/cm² above the band gap of 2.22 eV, of which a film 500 nm thick on a mirror, with no reflection at its front, absorbs 8.7. With only the radiative loss of a perfect absorber with that gap, a film's efficiency would be 15.4%.", "The remaining notes are on the crystal's structure and ground state.", "The crystal's relaxation moved far from the starting structure.", "The magnetic order is undecided, since the lowest states are too close to rank with confidence.", "The gap depends on the order: in r²SCAN+U+rVV10 and on the same k-points, another state, with a net moment of 2.0 μB per formula unit, has a gap that is 0.18 eV narrower."]}, "run_times": {"this_property": ["HSE06 single point with band energies (24 atoms, 12 k-points, bands at 9 k-points, spin-polarised): 42 s on 32 vCPUs (AMD EPYC).", "r²SCAN+U+rVV10 single point with independent-particle optics (24 atoms, 60 k-points, 247 bands, k·p interpolation between the k-points, spin-polarised): 3.5 min on 16 vCPUs (Intel Xeon).", "r²SCAN+U+rVV10 single point with independent-particle optics (24 atoms, 60 k-points, 1 k-point for the optics, 49 empty bands, spin-polarised): 6.0 min on 16 vCPUs (Intel Xeon).", "Together these used 2.9 vCPU-hours."]}}